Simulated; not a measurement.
{"formula": "Pb2OF2", "space_group": "P4_2/nmc", "property": "lattice thermal conductivity", "of": {"temperature_K": 300}, "method": {"name": "the phonons' Boltzmann equation with three-phonon, four-phonon and isotope scattering, and wave-like tunnelling between branches, on forces from r²SCAN", "program": "The DFT code, phono3py 4.13 and FourPhonon 1.3, with our own scripts for the force constants", "known_error": "In our tests near 300 K, some in PBEsol, crystals that were too anharmonic for this method or had imaginary modes came out at 0.3 to 4 times the measured value."}, "notes": ["Wavevectors q are in the reciprocal axes of the conventional cell.", "The vibrations are calculated without spin–orbit coupling, which can shift them with such heavy atoms.", "The remaining notes are on the crystal's structure and ground state.", "The gap in r²SCAN is typically 20 to 30% too narrow, by our tests.", "With spin–orbit coupling a gap in r²SCAN is usually too narrow, so it needn't be nearer the real one than the gap without."], "caution": "Some of these results are doubtful; see the notes after them.", "values": {"conductivity_W_per_m_K": null}, "structure": {"origin_choice": 2, "cell": {"a": 8.199, "c": 5.726}, "sites": [["Pb", "8g", 0.25, 0.0263, 0.0575], ["O", "4d", 0.25, 0.25, 0.3362], ["F", "8f", 0.5387, 0.4613, 0.25]], "relaxed_in": "r²SCAN", "starting_structure": "a measured one from the Crystallography Open Database"}, "ground_state": {"method": "r²SCAN", "program": "dft", "energy_above_hull_meV_per_atom": 0, "magnetic_order": "none"}, "notes_on_the_results": {"notes": ["The conductivity isn't settled, since at 300 K the calculated widths of its phonons are on average 14.0% of their frequencies, and we trust this perturbation theory only up to 8%. The fitted force constants give no imaginary phonon.", "The solution itself came to 1.17 W/(m K), as a mean over directions. That and the figures below may be far off, and count as no values. In our tests, crystals that were too anharmonic mostly came out at 0.4 to 0.9 times their measured conductivities, but CuI at 4 times. The force constants were fitted to the forces in 64 randomly displaced supercells, with Born charges found by perturbation theory with r²SCAN.", "By direction, the solution came to 1.04 W/(m K) in the plane of a and b, and 1.44 along c.", "The heat capacity is 1.98 MJ/(m³ K). In displacements as large as classical thermal motion's, the cubic forces are 21% of the harmonic ones. The strongest bonds set that figure, which says little of a loosely held atom. Over all the modes, most of which carry little heat, the phonons' widths are on average 14.0% of their frequencies. Four-phonon collisions make 16% of the scattering of those that carry the heat.", "Half of the heat is carried by phonons below 24 cm⁻¹, and nine tenths below 351, in a spectrum that reaches 495. Half is carried by free paths of over 15 nm, in modes that hold 0.75% of the heat capacity. Half is carried by phonons that are faster than 1.5 km/s, and half by those that live longer than 10 ps. These medians follow whichever modes still carry the heat, so more scattering can raise them.", "By frequency, in steps of 50 cm⁻¹ from zero, the shares of the heat are 75, 5, 2, 2, 2, 1, 4, 5 and 4%, with 2% above 450. By branch, counted from the lowest at each wavevector, the first 6 carry 22, 28, 20, 3, 1 and 1%, and the other 54 together 25%.", "These are the 8 modes with the largest shares of the heat on this mesh of 441 wavevectors, each with its number of equivalent wavevectors, its frequency, speed and lifetime, and their joint share: branch 2 at q = (1/7, 0, 0), ×4, 10 cm⁻¹, 1.6 km/s, 110 ps, 6.0%; branch 3 at q = (1/7, 0, 1/9), ×8, 22 cm⁻¹, 2.5 km/s, 15 ps, 3.8%; branch 3 at q = (0, 0, 1/9), ×2, 20 cm⁻¹, 2.9 km/s, 35 ps, 3.6%; branch 2 at q = (1/7, 0, 1/9), ×8, 15 cm⁻¹, 1.7 km/s, 31 ps, 3.6%; branch 3 at q = (1/7, 0, 0), ×4, 15 cm⁻¹, 2.4 km/s, 28 ps, 3.5%; branch 1 at q = (1/7, 0, 1/9), ×8, 12 cm⁻¹, 1.4 km/s, 40 ps, 3.3%; branch 1 at q = (1/7, 0, 0), ×4, 8 cm⁻¹, 1.3 km/s, 67 ps, 2.5%; branch 2 at q = (1/7, 1/7, 1/9), ×8, 18 cm⁻¹, 1.6 km/s, 26 ps, 2.5%. The modes nearest Γ also stand for the longer waves that the mesh misses, so their shares, and those of the lowest frequencies, depend on the mesh. The four-phonon rates are sampled at random, so the lifetime and share of a mode that is scattered mostly that way can be far off.", "It would be 14% higher without four-phonon scattering, the same with one isotope of each element, and the same by relaxation times. Tunnelling between modes gives 32% of it, or 0.37 W/(m K), which is left out of the shares of the heat above. Our own correction for the longest sound waves, which phono3py's mesh samples poorly, gives 10% of the conductivity. In grains of 100 nm, whose walls scatter every phonon, it is 0.99 W/(m K), or 85% as much. That includes 0.37 W/(m K) of tunnelling, which was calculated again with the walls' scattering added to the modes' widths. Of the heat in those grains, tunnelling aside, half is carried below 30 cm⁻¹ and nine tenths below 372, and the lowest three branches carry 63%. With tunnelling, the conductivity within such a grain is 0.86 W/(m K) along a, 0.86 along b and 1.26 along c. Tunnelling isn't calculated again for the mean values without four-phonon scattering and with one isotope of each element, but is held at 0.37 W/(m K).", "By the fitted force constants, the lowest optical mode at Γ is 30 cm⁻¹, moving the atoms mostly perpendicular to c, with 84% of its kinetic energy on Pb and 16% on F; and the lowest mode of the waves that double the cell, at X, is 27 cm⁻¹, moving the atoms mostly along c, with 90% of its kinetic energy on Pb. Under 40 cm⁻¹ the fit can be off by tens of cm⁻¹, and can hide a weak instability. A mode can be low because its atoms are heavy, so these shares needn't show which atom is held most loosely.", "At 300 K its phonons are strongly damped. Heat then also shifts their frequencies, which is left out, and can change the value by a third or more.", "A separate calculation of its harmonic spectrum, by frozen waves, found no imaginary mode at its own wavevectors.", "The remaining notes are on the crystal's structure and ground state.", "Learned potentials relaxed some other structures of this formula and put them higher, and DFT didn't calculate them, so one may still be lower."]}, "run_times": {"this_property": ["Drawing of randomly displaced supercells: 1 s on 4 vCPUs (Intel Xeon).", "r²SCAN single point, 68 runs: from 9 s (60 atoms, 4 k-points) to 42 s (100 atoms, 2×2×2 k-mesh) on 16 vCPUs, summing to 20 min.", "r²SCAN DFPT permittivity and Born charges with their ground state (20 atoms, 24 k-points, further k-points of its own for the field's response): 17 s on 16 vCPUs (AMD EPYC).", "phono3py and FourPhonon, phonon Boltzmann transport with three-phonon scattering and randomly sampled four-phonon processes, after a fit of force constants to given forces (20 atoms, 441 three-phonon q-points): 3.7 min on 16 vCPUs (Intel Xeon).", "Together these used 6.3 vCPU-hours."]}}